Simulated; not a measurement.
{"formula": "CaI2·2H2O", "space_group": "C2/m", "property": "spin–orbit splittings at the band edges", "method": {"name": "r²SCAN with spin–orbit coupling", "program": "dft", "known_error": "In our tests on 11 semiconductors with no atom heavier than tellurium, r²SCAN's split-off energies were typically 5% under the measured ones (in Carrier and Wei, arXiv:cond-mat/0403409), while its gaps are usually too narrow, and its spin splittings have had only one test against measurement (Sakano et al., arXiv:1205.3005)."}, "notes": ["The bands, and so the gap, were made self-consistent with spin–orbit coupling, with no atom moved.", "The crystal has an inversion, which with time reversal keeps every level twofold, so no band's spins are split.", "Coordinates of k are in the reciprocal axes of the conventional cell.", "The remaining notes are on the crystal's structure and ground state.", "The gap in r²SCAN+rVV10 is typically 20 to 30% too narrow, by our tests.", "With spin–orbit coupling a gap in r²SCAN+rVV10 is usually too narrow, so it needn't be nearer the real one than the gap without."], "values": {"r²SCAN_gap_without_the_coupling_eV": 4.68, "r²SCAN_gap_with_the_coupling_eV": 4.49, "valence_top_at": "Γ", "conduction_bottom_at": "Γ", "valence_spin_splitting_meV": 0, "valence_spin_splitting_coefficient_α_eV_Å": 0, "conduction_spin_splitting_meV": 0, "conduction_spin_splitting_coefficient_α_eV_Å": 0}, "structure": {"cell": {"a": 8.577, "b": 9.366, "c": 4.432, "beta": 97.47}, "sites": [["Ca", "2a", 0, 0, 0], ["O", "4g", 0, 0.2458, 0], ["H", "8j", 0.0679, 0.3085, 0.1341], ["I", "4i", 0.2598, 0, 0.5565]], "relaxed_in": "r²SCAN+rVV10", "starting_structure": "a calculated one, made by putting other elements into a structure from the Materials Project or the Crystallography Open Database and relaxing it with the learned potential PET-OMat"}, "ground_state": {"method": "r²SCAN+rVV10", "program": "dft", "energy_above_hull_meV_per_atom": 3, "magnetic_order": "none"}, "notes_on_the_results": {"notes": ["Without the coupling, the valence edge at the zone-boundary point k = (0, 1, 0) has three levels within 464 meV. With it, the second pair of levels there lies 297 meV lower than the first, and the third 688 meV lower. The closest fit to one threefold level has a split-off energy of 439 meV. That doesn't count as a value, since levels so far apart may be unrelated, and fit by chance.", "Without the coupling, the conduction edge isn't a threefold level that lies clear of the other bands, so it gets no split-off energy."]}, "run_times": {"this_property": ["r²SCAN single point, 2 runs (9 atoms): 7 s (54 k-points) and 14 s (224 k-points) on 4 vCPUs (Intel Xeon).", "r²SCAN single point with band energies, 2 runs (9 atoms, 54 k-points): 7 s (bands at 10 k-points) and 8 s (bands at 114 k-points) on 4 vCPUs (AMD EPYC).", "r²SCAN+SOC single point with band energies (9 atoms, 54 k-points, with a search for the band edges over many further k-points): 5 s on 16 vCPUs (AMD EPYC).", "Together these used 3.7 vCPU-minutes."]}}